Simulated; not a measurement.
{"formula": "KAgRu2O8", "space_group": "C2/m", "property": "magnetic ordering temperature, exchange couplings and magnons", "method": {"name": "r²SCAN linear response, with a classical Monte Carlo", "program": "The DFT code and UppASD 6.0.2"}, "notes": ["These values belong to the calculated collinear order, which may well not be the real one, and another order would have others.", "The spins are turned slightly, with all the electrons free to relax, and the energy is mapped on E = −Σ J e·e over pairs of unit vectors, so a positive J favours parallel spins.", "The Curie–Weiss temperature is much rougher than an ordering temperature, and can have the wrong sign where couplings compete.", "A coupling's neighbours are the number of such pairs that an atom of its first site has, on average.", "An element's sites are numbered as they come in the structure.", "The remaining notes are on the crystal's structure and ground state.", "Without a U, r²SCAN can turn an insulating oxide or halide with moments into a metal.", "r²SCAN can give a metal moments that are too large, or that the real one lacks, and can choose the wrong order."], "caution": "Some of these results are doubtful; see the notes after them.", "values": {"curie_temperature_K": 115, "mean_field_temperature_K": 223, "curie_weiss_temperature_K": 223, "model_keeps_the_order": true, "magnon_bandwidth_meV": 196, "spin_wave_stiffness_meV_Å2": 161, "exchange_stiffness_pJ_per_m": 0.69, "mean_spins_with_what_they_induce_μB": {"Ru": 1.0}, "chief_couplings": [{"pair": "Ru–Ru", "distance_Å": 4.05, "neighbours": 2, "J_meV": 11.0}, {"pair": "Ru–Ru", "distance_Å": 4.25, "neighbours": 1, "J_meV": 17.1}, {"pair": "Ru–Ru", "distance_Å": 4.87, "neighbours": 2, "J_meV": 0.8}, {"pair": "Ru–Ru", "distance_Å": 5.65, "neighbours": 2, "J_meV": 10.6}, {"pair": "Ru–Ru", "distance_Å": 6.01, "neighbours": 4, "J_meV": -1.2}, {"pair": "Ru–Ru", "distance_Å": 7.08, "neighbours": 2, "J_meV": 2.1}]}, "structure": {"cell": {"a": 10.612, "b": 5.654, "c": 6.705, "beta": 112.4}, "sites": [["K", "2a", 0, 0, 0], ["Ag", "2d", 0, 0.5, 0.5], ["Ru", "4i", 0.213, 0, 0.6873], ["O", "4i", 0.1657, 0, 0.4102], ["O", "4i", 0.3879, 0, 0.7973], ["O", "8j", 0.1368, 0.2464, 0.7502]], "relaxed_in": "r²SCAN", "starting_structure": "a calculated one from the Alexandria database"}, "ground_state": {"method": "r²SCAN", "program": "dft", "energy_above_hull_meV_per_atom": 32, "magnetic_order": "ferromagnetic", "kind_of_order_is_decided_in_this_method": false}, "notes_on_the_results": {"notes": ["An oxide or a halide without a gap is often a false metal, whose couplings can be far from the real crystal's.", "In this calculation it is a metal. The moment on O1 (0.19 μB) counts as induced, and not as a spin. Induced moments are by Hirshfeld's partitioning.", "All of one atom's couplings add up to: Ru +57.6 meV. The model fades them out between 12 and 24 Å, and each sum is of the faded ones, though the chief couplings are given whole.", "In the model this order is stable against every small turn, so no spiral, canting or other order lies lower.", "Moments this small change their size as they turn, which the model leaves out, so the temperatures may be wrong by a factor of two or more.", "The magnons are from linear spin-wave theory without anisotropy. Their stiffness is the geometric mean of three principal values that run from 52 to 690 meV Å². The higher magnons would be broadened by the electrons' spin flips. The model holds these small moments at a fixed size, so its magnons may be far off.", "The response is on a k-mesh of 480 points, with a smearing of 0.1 eV.", "A metal's distant couplings converge slowly. In our test on 142 metals of up to 16 atoms, by the force theorem, a k-mesh 1.5 times as fine, with the couplings faded out by 36 Å, changed the mean-field temperature by a median 1%. It changed those stiffnesses and magnon speeds that we would give as values by a median 3%, and one in ten by over 14%, and it reversed the order's stability against small turns in 9 of the metals.", "The remaining notes are on the crystal's structure and ground state.", "The magnetic order is undecided, since the lowest states are too close to rank with confidence.", "The ground state leaves out spin–orbit coupling, which is strong on Ru, and can change or remove the moments, and with them the order and any gap."]}, "run_times": {"this_property": ["r²SCAN single point (12 atoms, 100 k-points, spin-polarised, light settings): 17 s on 4 vCPUs (Intel Xeon).", "r²SCAN single point with exchange couplings (12 atoms, 480 k-points, spin-polarised): 7.6 min on 8 vCPUs (Intel Xeon).", "UppASD, classical Heisenberg Monte Carlo temperature scan with the model's ground state and spin waves (2 spins and 615 couplings per cell, supercells of some thousands of spins): 3.4 min on 2 vCPUs (AMD EPYC).", "Together these used 69 vCPU-minutes."]}}